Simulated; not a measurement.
{"formula": "Ca2HfZrN4", "space_group": "P2/m", "property": "Seebeck coefficient against doping and temperature", "of": {"carriers": "electrons"}, "method": {"name": "Boltzmann equation at a constant relaxation time, on HSE06's bands with spin–orbit coupling, as our own script fitted them to its levels and r²SCAN's", "program": "The DFT code and BoltzTraP2 26.3.1", "known_error": "In our tests on 16 doped crystals with gaps under 1 eV in r²SCAN, it missed 66 measured coefficients by 20 μV/K in the median, and nine in ten by under 70."}, "notes": ["BoltzTraP2 interpolated the bands from 442 k-points that symmetry leaves distinct, and misses further points near the edges by about 1 meV.", "Each mass is that of one parabolic band with as many electrons and the same conductivity or Seebeck coefficient.", "The values without an axis are for grains of all orientations side by side. In so low a symmetry the axes are the conductivity's principal ones, which are found anew at each doping and temperature.", "While one sign of carrier conducts, the coefficient depends on how the relaxation time changes with energy, and not on its length. The second set of values has scattering in proportion to the density of states, which in doped crystals missed measurements by more, nearly always falling short, and sometimes had the wrong sign.", "The highest power factor is sought among the dopings of 10¹⁷ to 10²¹ per cm³ that give the coefficient the carriers' own sign, and leave the Fermi level within 0.5 eV of the gap.", "Doping only moves the Fermi level in the static crystal's bands, which is crude at 10²¹ per cm³. Phonon drag and polarons are left out, and whether the crystal can be so doped or so heated isn't calculated."], "values": {"net_doping_per_cm3": [1e+18, 1e+19, 1e+20, 1e+21], "seebeck_coefficient_microvolt_per_K": {"300 K": [-468, -274, -109, -27], "600 K": [-562, -365, -179, -53], "900 K": [-616, -419, -227, -79]}, "seebeck_coefficient_with_scattering_by_density_of_states_microvolt_per_K": {"300 K": [-388, -208, -74, -14], "600 K": [-502, -307, -134, -28], "900 K": [-560, -363, -178, -45]}, "seebeck_coefficient_by_axis_microvolt_per_K": {"best conducting": {"300 K": [-460, -269, -107, -26], "600 K": [-559, -362, -178, -53], "900 K": [-614, -417, -226, -78]}, "second": {"300 K": [-472, -278, -109, -27], "600 K": [-564, -367, -180, -53], "900 K": [-617, -420, -228, -78]}, "third": {"300 K": [-472, -278, -110, -27], "600 K": [-564, -367, -181, -54], "900 K": [-618, -420, -228, -79]}}, "conductivity_over_relaxation_time_1e18_per_ohm_m_s": {"300 K": [0.084, 0.84, 8.3, 73], "600 K": [0.083, 0.82, 8.2, 72], "900 K": [0.08, 0.8, 7.9, 71]}, "conductivity_over_relaxation_time_by_axis_1e18_per_ohm_m_s": {"best conducting": {"300 K": [0.092, 0.9, 8.7, 74], "600 K": [0.087, 0.86, 8.4, 74], "900 K": [0.083, 0.83, 8.2, 73]}, "second": {"300 K": [0.081, 0.82, 8.3, 73], "600 K": [0.081, 0.82, 8.1, 72], "900 K": [0.08, 0.8, 7.9, 71]}, "third": {"300 K": [0.079, 0.79, 8.1, 72], "600 K": [0.079, 0.79, 7.9, 71], "900 K": [0.078, 0.78, 7.7, 70]}}, "undoped_seebeck_coefficient_microvolt_per_K": {"900 K": -287}, "undoped_seebeck_coefficient_with_scattering_by_density_of_states_microvolt_per_K": {"900 K": -243}, "undoped_seebeck_coefficient_by_axis_microvolt_per_K": {"best conducting": {"900 K": -212}, "second": {"900 K": -198}, "third": {"900 K": -498}}, "undoped_conductivity_over_relaxation_time_1e18_per_ohm_m_s": {"900 K": 0.0016}, "undoped_conductivity_over_relaxation_time_by_axis_1e18_per_ohm_m_s": {"best conducting": {"900 K": 0.0017}, "second": {"900 K": 0.0017}, "third": {"900 K": 0.0013}}, "undoped_carriers_of_each_sign_per_cm3": {"900 K": 1.2e+16}, "fermi_level_above_the_conduction_band_bottom_eV": {"300 K": [-0.06, 0.0, 0.1, 0.41], "600 K": [-0.2, -0.07, 0.07, 0.4], "900 K": [-0.35, -0.17, 0.03, 0.39]}, "conductivity_mass_in_electron_masses": {"300 K": [0.34, 0.34, 0.34, 0.39], "600 K": [0.34, 0.34, 0.35, 0.39], "900 K": [0.35, 0.35, 0.35, 0.39]}, "seebeck_mass_in_electron_masses": {"300 K": [0.82, 0.83, 0.86, 0.89], "600 K": [0.85, 0.85, 0.86, 0.9], "900 K": [0.86, 0.87, 0.87, 0.91]}, "highest_power_factor_over_relaxation_time_1e10_W_per_m_K2_s": {"300 K": 9.9, "600 K": 28, "900 K": 50}, "doping_at_that_power_factor_per_cm3": {"300 K": 8e+19, "600 K": 2e+20, "900 K": 4e+20}, "seebeck_coefficient_at_that_power_factor_microvolt_per_K": {"300 K": -125, "600 K": -134, "900 K": -135}, "gap_of_these_bands_eV": 1.37}, "structure": {"cell": {"a": 5.706, "b": 3.294, "c": 5.904, "beta": 108.8}, "sites": [["Ca", "1a", 0, 0, 0], ["Ca", "1e", 0.5, 0.5, 0], ["Hf", "1f", 0, 0.5, 0.5], ["Zr", "1g", 0.5, 0, 0.5], ["N", "2m", 0.236, 0, 0.7137], ["N", "2n", 0.26, 0.5, 0.2859]], "relaxed_in": "r²SCAN", "starting_structure": "a calculated one from the Alexandria database"}, "ground_state": {"method": "r²SCAN", "program": "dft", "energy_above_hull_meV_per_atom": 1, "magnetic_order": "none"}, "notes_on_the_results": {"notes": ["The bands are r²SCAN's, corrected by a fit to HSE06's own levels at 60 k-points. Near the edges the fit misses a point that is left out of it by about 3 meV, on average.", "The bands have a gap of 1.37 eV, against a gap of 0.80 eV in r²SCAN with spin–orbit coupling.", "Within 0.3 eV of their bottom, the conduction bands have minima at the zone-boundary point k = (0.5, 0.5, −0.5) (one valley), at Γ (one valley, 0.01 eV higher) and at the zone-boundary point k = (0.5, 0.5, −0.5) (one valley, 0.03 eV higher). Here k is in the reciprocal axes of the conventional cell. Valleys with a barrier of under 15 meV between them count as one.", "The undoped values hang on the gap, and the coefficient above all on the assumption that electrons and holes have the same relaxation time. At 900 K they hold only for a perfect crystal, since a real one's defects can outnumber so few carriers. At 300 and 600 K the gap is too wide for the sums to give them.", "The remaining notes are on the crystal's structure and ground state.", "At its size, the gap in r²SCAN is typically 20 to 40% too narrow, by our tests, and can be under half the real one."]}, "run_times": {"this_property": ["r²SCAN+SOC single point with band energies, 5 runs (8 atoms, 168 k-points): from 10 s (bands at 18 k-points) to 22 s (bands at 103 k-points) on 16 vCPUs (AMD EPYC), summing to 93 s.", "Gaussian-process model of a hybrid's correction to the bands, 3 runs: 1 s each on 4 vCPUs, summing to 3 s.", "HSE06+SOC single point with band energies, 2 runs (8 atoms, 48 k-points, light settings): 40 s (bands at 19 k-points) and 41 s (bands at 23 k-points) on 16 vCPUs (AMD EPYC).", "BoltzTraP2, band interpolation and Boltzmann transport (8 atoms, 7 bands, 442 irreducible k-points): 12 s on 4 vCPUs (AMD EPYC).", "BoltzTraP2, band interpolation and search for valleys (8 atoms, 7 bands, 442 irreducible k-points): 5 s on 4 vCPUs (Intel Xeon).", "Together these used 48 vCPU-minutes."]}}